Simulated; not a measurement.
{"formula": "Ba2Si5N8", "space_group": "Pmn2_1", "property": "point defect", "of": {"defect": "interstitial N"}, "method": {"name": "HSE06 supercell at one k-point, with the atoms held where r²SCAN left them after a search in PBEsol, and corrected for its size", "program": "VASP 6.6.1, with our DFT code for the band gap and the permittivities, and pydefect 0.10.1 for the correction"}, "notes": ["Charges from +1 to −3 were calculated, in a supercell of 120 atoms whose images lie 11.7 Å apart. There, at one mean-value k-point, away from Γ, VASP relaxed 18 defect structures with PBEsol, and then, with r²SCAN, the best at each charge that the defect held. A relaxation stops, often at its first step in the second functional, once it is predicted to gain under 4 meV more in the first or 8 meV in the second, and that gain is counted. One that runs out of steps may have up to 50 meV left. The size correction (after Kumagai and Oba) uses a static permittivity of 10.2 to 12.2 by axis.", "Each charge's spin was chosen at a k-point that splits degenerate levels, and in PBEsol unless another came close there, so a higher one may be the true one. Only its likeliest places were calculated, so a lower one may have been missed. Only the nearest neighbours are listed, so longer bonds may be left out.", "The remaining notes are on the crystal's structure and ground state.", "The gap in r²SCAN is typically 20 to 30% too narrow, by our tests."], "caution": "Some of these results are doubtful; see the notes after them.", "structure": {"cell": {"a": 5.784, "b": 6.968, "c": 9.387}, "sites": [["Ba", "2a", 0, 0.1201, 0], ["Ba", "2a", 0, 0.1442, 0.3676], ["Si", "2a", 0, 0.5804, 0.9072], ["Si", "2a", 0, 0.6001, 0.4712], ["Si", "2a", 0, 0.9475, 0.6903], ["Si", "4b", 0.2493, 0.6639, 0.1887], ["N", "2a", 0, 0.4235, 0.6031], ["N", "2a", 0, 0.5818, 0.0973], ["N", "2a", 0, 0.8014, 0.8386], ["N", "2a", 0, 0.8242, 0.5327], ["N", "4b", 0.2383, 0.0947, 0.6982], ["N", "4b", 0.2469, 0.554, 0.3611]], "relaxed_in": "r²SCAN", "starting_structure": "a calculated one from the Materials Project"}, "values": {"host_band_gap_eV": 4.13, "stable_charges": null, "transition_levels": [{"charges": "+1/0", "above_valence_band_eV": 0.93, "below_conduction_band_eV": 3.2}, {"charges": "0/-1", "above_valence_band_eV": 2.08, "below_conduction_band_eV": 2.05}, {"charges": "-1/-3", "above_valence_band_eV": 3.44, "below_conduction_band_eV": 0.69}]}, "ground_state": {"method": "r²SCAN", "program": "our DFT code", "energy_above_hull_meV_per_atom": 0, "magnetic_order": "none"}, "notes_on_the_results": {"notes": ["VASP then ran HSE06 on five of the defect's structures and on the perfect cell, with the atoms held. Those are the states that were stable in r²SCAN or might become so, and the hybrid hasn't tested any other charge. The valence-band top is the perfect cell's highest level, moved by r²SCAN's step from its k-point to the true top, and the gap of 4.1 eV is HSE06's by our DFT code.", "The study in r²SCAN has these doubts. A separate search, for the crystal's doping limits, found this defect lower, with a formation energy at the valence-band top of 2.11 eV at a charge of +2. So which charges are stable isn't settled, nor is any level or energy that this undercuts. The hybrid ran only on its structures, so a level beside a charge of +2 isn't settled here either.", "As the Fermi level rises through the gap, the defect's charge seems to go from +1 to 0, then −1, then −3. (+1/0) lies 0.93 eV above the valence-band top and 3.20 eV below the conduction-band bottom. (0/−1) lies 2.08 eV above the valence-band top and 2.05 eV below the conduction-band bottom. (−1/−3) lies 3.44 eV above the valence-band top and 0.69 eV below the conduction-band bottom. It takes more than one electron at once (negative U), and there the charge −2 lies 0.52 eV higher.", "Counting from the valence-band top, the study from r²SCAN's energies, in the same gap, has (+1/0) at 1.03 eV; (0/−1) at 2.17 eV; (−1/−3) at 3.42 eV.", "At a charge of −3, it has 2 Si at 1.68 to 1.87 Å and 1 Ba at 2.55 Å, and one Si atom has moved 0.8 Å towards it. At a charge of −1, it has 1 N at 1.45 Å and 1 Si at 1.65 Å. At a charge of 0, with one unpaired electron and 81% of the atoms' spin on two N, it has 1 N at 1.35 Å. At a charge of +1, it has 1 N at 1.28 Å.", "At a charge of +1, HSE06 leaves a force of 2.0 eV/Å, net of any in the perfect cell, on an atom, so that state might gain up to some tenths of an eV by relaxing.", "HSE06 often makes so wide a gap too narrow, by a few tenths of an eV or, in the widest, by over 2 eV, so levels may lie further from one edge or both than is given, and one just inside the true gap may be missed."], "on_the_method": {"known_error": "This sort of defect wasn't checked systematically, but donors' levels deeper than 0.1 eV were 0.3 eV from measured ones on average, and anion vacancies' 0.5 eV."}}, "run_times": {"this_property": ["Our DFT code, r²SCAN single point (30 atoms, 24 k-points): 14 s on 4 vCPUs (AMD EPYC).", "Our DFT code, HSE06 single point with band energies (30 atoms, 18 k-points, bands at 2 k-points): 1.9 min on 16 vCPUs (AMD EPYC).", "Our DFT code, r²SCAN single point with band energies (30 atoms, 75 k-points, bands at 4 k-points): 9 s on 16 vCPUs (AMD EPYC).", "Our DFT code, r²SCAN DFPT Γ-point phonons, permittivity and Born charges with their ground state (30 atoms, 24 k-points, further k-points of its own for the field's response): 82 s on 16 vCPUs (AMD EPYC).", "pydefect, finite-size charge corrections, 24 runs: 2 to 4 s each on 4 vCPUs (AMD EPYC), summing to 65 s.", "Its runs, timed or not, include those on the perfect crystal, and the semilocal search for the defect's structures."]}}